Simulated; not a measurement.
{"formula": "Sc2O2(SeO3)", "space_group": "P2_1/c", "property": "lattice thermal conductivity", "of": {"temperature_K": 600}, "method": {"name": "the phonons' Boltzmann equation with three-phonon, four-phonon and isotope scattering, and wave-like tunnelling between branches, on forces from r²SCAN", "program": "The DFT code, phono3py 4.13 and FourPhonon 1.3, with our own scripts for the force constants", "known_error": "In our test of r²SCAN near 300 K on 7 crystals with such strongly damped phonons, it was typically a factor of 1.4 from the measured value, and mostly too low."}, "notes": ["The crystal is taken as perfectly ordered, and any mixing of its elements on one kind of site, as in a solid solution, would usually lower the conductivity, and greatly if their masses differ widely.", "The conductivity is a mean over directions, for the perfect lattice as it is at 0 K, whether or not that survives to this temperature.", "The force constants were fitted to the forces in 70 randomly displaced supercells, with Born charges found by perturbation theory with r²SCAN.", "The strongest bonds set the cubic forces' share, which says little of a loosely held atom.", "The carriers' medians are weighted by the heat that each mode carries, and that of the free path needn't be the product of the other two. These medians follow whichever modes still carry the heat, so more scattering can raise them.", "Branches are counted from the lowest at each wavevector.", "The phonons' mesh has 135 wavevectors, and a listed mode's share of the heat is that of all its equivalent wavevectors together. The modes nearest Γ also stand for the longer waves that the mesh misses, so their shares, and those of the lowest frequencies, depend on the mesh. The four-phonon rates are sampled at random, so the lifetime and share of a mode that is scattered mostly that way can be far off.", "Tunnelling between branches is in the conductivity, and is left out of the shares of the heat and of the medians.", "An element's sites are numbered in the order in which the structure lists them.", "Wavevectors q are in the reciprocal axes of the conventional cell.", "The remaining notes are on the crystal's structure and ground state.", "The gap in r²SCAN is typically 20 to 30% too narrow, by our tests."], "caution": "Some of these results are doubtful; see the notes after them.", "values": {"conductivity_W_per_m_K": 2.2, "conductivity_by_axis_W_per_m_K": {"a": 2.0, "b": 2.3, "c": 2.0}, "principal_conductivities_W_per_m_K": [1.9, 2.2, 2.3], "isotopically_pure_conductivity_W_per_m_K": 2.2, "conductivity_in_100_nm_grains_W_per_m_K": 1.9, "conductivity_by_axis_within_one_100_nm_grain_W_per_m_K": {"a": 1.8, "b": 2.0, "c": 1.8}, "frequency_below_which_heat_is_carried_in_100_nm_grains_cm-1": {"50%": 65, "90%": 370}, "percent_of_heat_by_the_lowest_three_branches_in_100_nm_grains": 60, "lattice_thermal_diffusivity_mm2_per_s": 0.76, "isochoric_heat_capacity_MJ_per_m3_K": 2.84, "heat_carriers": {"median_free_path_nm": 16, "median_speed_km_per_s": 3.1, "median_lifetime_ps": 5.3, "percent_of_heat_capacity_that_carries_half_the_heat": 0.44}, "frequency_below_which_heat_is_carried_cm-1": {"50%": 58, "90%": 298}, "percent_of_heat_by_frequency_cm-1": {"0 to 50": 45, "50 to 100": 28, "100 to 150": 8, "150 to 200": 4, "200 to 250": 3, "250 to 300": 2, "300 to 350": 1, "350 to 400": 2, "400 to 450": 1, "450 to 500": 1, "over 500": 5}, "percent_of_heat_by_branch": {"1": 24, "2": 29, "3": 14, "4": 2, "5": 2, "6": 1, "7 to 96": 27}, "modes_that_carry_the_most_heat": [{"branch": 3, "at": "q = (0, 1/9, 0)", "equivalent_wavevectors": 2, "frequency_cm-1": 43, "speed_km_per_s": 5.2, "lifetime_ps": 12, "percent_of_heat": 4.2}, {"branch": 2, "at": "q = (0, 1/9, 0)", "equivalent_wavevectors": 2, "frequency_cm-1": 26, "speed_km_per_s": 3.6, "lifetime_ps": 23, "percent_of_heat": 4.1}, {"branch": 2, "at": "q = (1/5, 0, 0)", "equivalent_wavevectors": 2, "frequency_cm-1": 31, "speed_km_per_s": 3.4, "lifetime_ps": 18, "percent_of_heat": 3.9}, {"branch": 2, "at": "q = (1/5, 1/9, 0)", "equivalent_wavevectors": 4, "frequency_cm-1": 40, "speed_km_per_s": 3.4, "lifetime_ps": 11, "percent_of_heat": 3.9}, {"branch": 3, "at": "q = (1/5, 0, 0)", "equivalent_wavevectors": 2, "frequency_cm-1": 58, "speed_km_per_s": 5.7, "lifetime_ps": 5.5, "percent_of_heat": 3.4}, {"branch": 1, "at": "q = (0, 0, 1/3)", "equivalent_wavevectors": 2, "frequency_cm-1": 37, "speed_km_per_s": 3.5, "lifetime_ps": 13, "percent_of_heat": 3.4}, {"branch": 3, "at": "q = (1/5, 0, −1/3)", "equivalent_wavevectors": 2, "frequency_cm-1": 65, "speed_km_per_s": 5.1, "lifetime_ps": 5.5, "percent_of_heat": 3.1}, {"branch": 1, "at": "q = (0, 1/9, 1/3)", "equivalent_wavevectors": 4, "frequency_cm-1": 43, "speed_km_per_s": 3.2, "lifetime_ps": 8.5, "percent_of_heat": 3.1}], "heat_capacity_weighted_anharmonic_linewidth_percent_of_frequency": 4.3, "cubic_forces_at_classical_thermal_displacements_percent_of_harmonic": 22, "four_phonon_percent_of_heat_carrying_phonons_scattering": 24, "tunnelling_percent_of_conductivity": 35}, "structure": {"cell": {"a": 7.9, "b": 5.277, "c": 11.22, "beta": 113.14}, "sites": [["Sc", "4e", 0.0191, 0.0453, 0.1503], ["Sc", "4e", 0.1984, 0.0199, 0.4989], ["Se", "4e", 0.4047, 0.109, 0.8346], ["O", "4e", 0.0365, 0.7498, 0.5323], ["O", "4e", 0.1118, 0.6386, 0.8209], ["O", "4e", 0.2584, 0.1394, 0.9145], ["O", "4e", 0.2672, 0.2341, 0.6867], ["O", "4e", 0.4531, 0.6473, 0.1008]], "relaxed_in": "r²SCAN", "starting_structure": "a calculated one from the Materials Cloud three-dimensional crystals database, as copied in the data set Massive Atomic Diversity"}, "ground_state": {"method": "r²SCAN", "program": "dft", "energy_above_hull_meV_per_atom": 0, "magnetic_order": "none"}, "notes_on_the_results": {"notes": ["The direction of the lowest principal value lies 31° from c.", "The conductivity would be 25% higher without four-phonon scattering, and unchanged in the relaxation-time approximation.", "Our own correction for the longest sound waves, which phono3py's mesh samples poorly, gives 13% of the conductivity.", "The grains' walls are taken to scatter every phonon. The conductivity in grains includes 0.76 W/(m K) of tunnelling, which was calculated again with the walls' scattering added to the modes' widths. The values by axis within one grain include tunnelling.", "Tunnelling isn't calculated again for the mean values without four-phonon scattering and with one isotope of each element, but is held at 0.76 W/(m K).", "By the fitted force constants, the lowest optical mode at Γ is 84 cm⁻¹, with 41% of its kinetic energy on Se, 32% on O (15% on O5) and 27% on Sc (16% on Sc2 and 11% on Sc1); and the lowest mode of the waves that double the cell, at q = (1/2, 0, 0), is 50 cm⁻¹, with 47% of its kinetic energy on Sc (24% on Sc2 and 22% on Sc1), 40% on O and 13% on Se. A mode can be low because its atoms are heavy, so these shares needn't show which atom is held most loosely.", "At 600 K its phonons are strongly damped. Heat then also shifts their frequencies, which is left out, and can change the value by a third or more.", "A separate calculation of its harmonic spectrum, by frozen waves, found no imaginary mode at its own wavevectors."]}, "run_times": {"this_property": ["Drawing of randomly displaced supercells: 3 s on 4 vCPUs (AMD EPYC).", "r²SCAN single point, 74 runs: from 11 s (96 atoms, 2 k-points) to 61 s (160 atoms, 6 k-points) on 16 vCPUs (AMD EPYC), summing to 32 min.", "r²SCAN DFPT permittivity and Born charges with their ground state (32 atoms, 24 k-points, further k-points of its own for the field's response): 24 s on 16 vCPUs (AMD EPYC).", "phono3py and FourPhonon, phonon Boltzmann transport with three-phonon scattering and randomly sampled four-phonon processes, after a fit of force constants to given forces (32 atoms, 135 three-phonon q-points): 9.9 min on 16 vCPUs (AMD EPYC).", "Together these used 11 vCPU-hours."]}}